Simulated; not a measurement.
{"material": "amorphous SiO₂/largely crystalline HfO₂ with an oxide layer of Tl", "family": "dipole layers between amorphous silica and largely crystalline hafnia", "design": {"dopant": "Tl", "codopant": null, "share": 50}, "added_cations_1e14_per_cm2": {"Tl": 7.26}, "method": "Learned potentials made this structure. NEP89 quenched the two films, and PET-MAD relaxed them, and then, with every mass set to 25 u, melted the middle of the stack at 5000 K, held it at 3200 K for 4.5 ps, cooled it to 1400 K in 9 ps and then to 100 K, and relaxed it. r²SCAN at 500 eV (PAW, Γ point, dipole correction) then relaxed it for up to 12 steps, towards 0.12 eV/Å. Atoms tagged 0 stayed where the potentials put them, and those tagged 2 moved as one body. The undoped stacks' and crystalline oxides' values were calculated beforehand in the DFT code, with the same PAW files. A threshold shift is the vacuum step of a blank, which is the same stack with a layer of HfO₂, less this stack's.", "check_against_measurements": "This method missed its check: for six elements, differences between mean shifts were 0.32 V off, where 0.25 was allowed and predicting no change gives 0.44. That supports a large change's direction, and not its size. The other quantities are unchecked. No measured shift was compared for Tl.", "limits": "There is no silicon channel, gate metal or fixed charge, and the layer was put at the interface by hand. The potentials have no explicit long-range electrostatics. PET-MAD's energies favour large dipoles more than r²SCAN's do, so it probably exaggerates differences between layers. The slab's free faces can set its gap. The melt's height is fixed by an assumed volume for each oxide, which the added thickness mostly repeats.", "note": "This is one small glass. Its step scatters from glass to glass by 0.6 to 1.2 V, depending on the layer, so only the mean of many is a prediction. A state's shares are as the DFT code divides it among the atoms, and another division would give other shares.", "zero_of_the_shifts": "The blank only adds HfO₂ to HfO₂, which should shift nothing, yet its vacuum step lies 0.26 ± 0.05 V from that of the stack with no layer, for an unknown cause. So the zero of these shifts is unsure by about that much, and those from the blank were mostly more negative than the measured ones.", "threshold_shift_of_all_cells_V": {"mean": -1.111, "standard_error": 0.082, "cells": 122, "mean_from_the_stack_with_no_layer": -0.859}, "r2SCAN": {"vacuum_step_hafnia_less_silica_eV": -1.383, "slab_gap_eV": 2.879, "highest_filled_state_shares": {"O": 0.58, "Si": 0.04, "Hf": 0.0, "Tl": 0.38}, "lowest_empty_state_shares": {"O": 0.31, "Si": 0.0, "Hf": 0.08, "Tl": 0.61}, "threshold_shift_V": -0.11, "largest_force_left_eV_per_angstrom": 0.057, "dopants": {"Tl": {"effective_coordination_number": 3.01, "oxygen_bond_angstrom": 2.577, "share_of_its_oxygens_on_Si": 0.4, "share_of_its_oxygens_on_Hf": 0.65}}, "Si_O_Si_bridges": 45, "oxygens_on_one_Si": 6, "O_O_bonds": 0}, "HSE06_on_that_structure": {"vacuum_step_hafnia_less_silica_eV": -1.483, "slab_gap_eV": 3.506}, "structure_from_the_learned_potentials": {"cell_angstrom": [10.5, 10.5, 29.0], "elements": "O Si Si O O Si Si O O Si O O Si O O O O O Si O O O O O O O O O Si O O Si O O O Si Si O O O Si O O O Si O O Si O O Si Si Si O Si O O O O Si O O Si Si Si O Si Si O O O O Hf Hf O Hf Hf O O O Hf Hf O O O O O O O O O O Hf O O O Hf Hf Hf O O O O O O Hf O Hf O O O O O O O O O Hf Hf Hf O O O Hf O O O Hf O O Hf Hf Hf O O Hf O O Hf O O Hf O Hf Tl Tl O Tl Tl Tl Tl O O O Tl Tl", "tags": "100010111110100100110000101010101110111100001000010111000110101000100110121112112212122212122221121221112221121211222221211111121211212222111122111111111111", "positions_angstrom": [[10.327, 0.077, 9.923], [2.773, 7.508, 6.038], [5.548, 6.995, 6.842], [3.584, 1.217, 7.783], [2.995, 0.906, 10.353], [3.217, 6.475, 8.548], [10.428, 4.994, 10.521], [2.906, 2.331, 12.67], [4.833, 9.818, 9.244], [5.173, 9.557, 13.077], [8.272, 2.546, 9.134], [2.497, 7.604, 7.637], [2.801, 0.9, 11.955], [8.548, 8.969, 5.88], [0.393, 4.509, 6.616], [10.161, 8.853, 11.972], [6.854, 7.806, 7.354], [10.115, 5.268, 8.979], [4.204, 0.751, 9.236], [3.628, 7.216, 14.336], [9.142, 8.653, 8.45], [6.147, 5.694, 6.08], [2.276, 0.732, 5.65], [8.913, 0.657, 7.417], [1.41, 4.365, 10.769], [10.33, 0.14, 5.272], [1.195, 0.467, 12.208], [8.212, 4.478, 7.324], [10.33, 10.412, 11.547], [4.796, 1.503, 5.5], [9.238, 4.052, 11.086], [2.027, 4.667, 6.57], [2.952, 6.471, 10.126], [8.993, 0.575, 12.136], [5.262, 1.987, 9.686], [0.05, 9.358, 8.87], [5.354, 3.578, 9.493], [3.777, 10.321, 12.691], [5.356, 8.124, 12.397], [1.991, 7.738, 12.214], [6.69, 4.342, 6.781], [7.545, 0.778, 5.156], [4.416, 7.71, 5.885], [2.776, 3.269, 6.16], [7.489, 0.73, 11.508], [5.593, 3.934, 7.923], [2.401, 5.958, 5.602], [9.656, 5.201, 7.432], [9.346, 6.672, 6.821], [7.32, 2.335, 11.638], [8.824, 0.057, 5.885], [2.903, 5.028, 10.908], [0.662, 7.773, 11.302], [0.878, 8.26, 9.764], [1.202, 10.078, 5.978], [2.55, 5.073, 8.058], [4.798, 6.534, 8.202], [10.364, 6.371, 11.342], [4.044, 4.153, 10.223], [6.364, 1.635, 5.913], [6.645, 4.305, 10.225], [6.475, 1.238, 7.496], [7.909, 3.332, 10.514], [3.366, 1.736, 6.267], [7.773, 1.135, 8.479], [0.888, 9.844, 7.568], [2.56, 6.667, 13.298], [8.456, 7.984, 7.146], [6.737, 3.186, 5.668], [3.223, 5.39, 12.454], [7.523, 0.284, 9.897], [1.851, 8.677, 5.384], [4.57, 3.589, 19.735], [4.546, 2.309, 23.418], [3.039, 2.512, 19.103], [7.824, 3.341, 19.631], [1.192, 8.911, 19.642], [2.794, 1.16, 23.842], [0.42, 1.652, 19.242], [7.874, 4.678, 18.084], [2.792, 10.226, 22.315], [6.298, 10.225, 22.313], [10.034, 5.499, 16.399], [4.545, 3.562, 21.836], [4.532, 5.14, 18.377], [6.297, 8.852, 23.783], [9.796, 8.851, 23.794], [8.056, 8.814, 21.831], [2.784, 10.146, 20.19], [2.793, 6.413, 23.843], [6.266, 10.101, 20.193], [4.545, 0.837, 22.027], [9.793, 4.971, 22.319], [8.045, 6.09, 22.023], [6.296, 1.16, 23.841], [4.358, 9.234, 17.619], [7.844, 8.856, 19.645], [4.545, 7.559, 23.415], [2.668, 6.097, 18.719], [1.037, 8.813, 21.831], [8.047, 3.564, 21.834], [9.766, 9.702, 20.103], [5.999, 7.689, 19.491], [2.246, 3.625, 15.453], [1.044, 0.84, 22.026], [2.792, 4.972, 22.321], [4.544, 6.087, 22.028], [1.246, 3.283, 19.714], [6.355, 4.843, 20.199], [6.297, 3.601, 23.789], [5.253, 9.405, 14.713], [8.047, 0.84, 22.023], [0.704, 7.003, 19.023], [10.143, 1.042, 16.177], [1.044, 3.562, 21.839], [2.791, 8.852, 23.783], [6.295, 6.412, 23.842], [8.047, 2.307, 23.416], [6.295, 4.973, 22.318], [6.411, 6.104, 18.371], [4.546, 8.812, 21.831], [1.288, 6.079, 14.103], [3.044, 7.716, 19.715], [4.47, 8.021, 15.995], [8.359, 7.086, 18.777], [8.076, 9.853, 17.979], [8.49, 2.098, 18.286], [8.047, 7.559, 23.414], [1.258, 4.611, 18.113], [9.791, 3.599, 23.793], [9.769, 0.526, 18.031], [1.464, 5.317, 15.92], [1.042, 7.56, 23.415], [2.767, 4.781, 20.29], [9.792, 6.408, 23.843], [9.795, 10.221, 22.316], [9.795, 1.156, 23.844], [1.043, 6.088, 22.027], [4.513, 9.152, 19.622], [9.798, 4.422, 20.012], [6.063, 2.378, 19.386], [9.764, 5.702, 18.352], [2.795, 3.602, 23.794], [1.044, 2.306, 23.421], [8.656, 3.02, 15.776], [4.405, 3.37, 14.17], [2.764, 6.674, 16.776], [0.58, 9.504, 15.273], [6.312, 8.218, 10.112], [0.73, 2.974, 13.492], [6.244, 0.856, 17.198], [0.852, 9.66, 17.876], [5.916, 6.867, 16.574], [6.404, 0.002, 12.432], [6.782, 6.53, 13.24], [2.561, 1.402, 16.884]]}, "structure_after_r2SCAN": {"cell_angstrom": [10.5, 10.5, 29.0], "elements": "O Si Si O O Si Si O O Si O O Si O O O O O Si O O O O O O O O O Si O O Si O O O Si Si O O O Si O O O Si O O Si O O Si Si Si O Si O O O O Si O O Si Si Si O Si Si O O O O Hf Hf O Hf Hf O O O Hf Hf O O O O O O O O O O Hf O O O Hf Hf Hf O O O O O O Hf O Hf O O O O O O O O O Hf Hf Hf O O O Hf O O O Hf O O Hf Hf Hf O O Hf O O Hf O O Hf O Hf Tl Tl O Tl Tl Tl Tl O O O Tl Tl", "tags": "100010111110100100110000101010101110111100001000010111000110101000100110121112112212122212122221121221112221121211222221211111121211212222111122111111111111", "positions_angstrom": [[10.3, 0.084, 9.909], [2.773, 7.508, 6.038], [5.548, 6.995, 6.842], [3.584, 1.217, 7.783], [2.93, 1.034, 10.331], [3.217, 6.475, 8.548], [10.437, 5.011, 10.518], [2.77, 2.495, 12.631], [4.761, 9.851, 9.319], [5.044, 9.68, 13.023], [8.282, 2.542, 9.135], [2.497, 7.604, 7.637], [2.7, 1.055, 11.926], [8.548, 8.969, 5.88], [0.393, 4.509, 6.616], [10.201, 8.878, 11.971], [6.854, 7.806, 7.354], [10.115, 5.268, 8.979], [4.162, 0.795, 9.258], [3.69, 7.158, 14.321], [9.142, 8.653, 8.45], [6.147, 5.694, 6.08], [2.276, 0.732, 5.65], [8.913, 0.657, 7.417], [1.409, 4.359, 10.75], [10.33, 0.14, 5.272], [1.114, 0.587, 12.182], [8.212, 4.478, 7.324], [10.292, 10.435, 11.532], [4.796, 1.503, 5.5], [9.245, 4.071, 11.085], [2.027, 4.667, 6.57], [2.94, 6.468, 10.121], [8.931, 0.531, 12.134], [5.25, 2.004, 9.695], [0.05, 9.358, 8.87], [5.358, 3.594, 9.494], [3.686, 10.525, 12.699], [5.136, 8.264, 12.306], [2.043, 7.798, 12.194], [6.69, 4.342, 6.781], [7.545, 0.778, 5.156], [4.416, 7.71, 5.885], [2.776, 3.269, 6.16], [7.444, 0.746, 11.494], [5.593, 3.934, 7.923], [2.401, 5.958, 5.602], [9.656, 5.201, 7.432], [9.346, 6.672, 6.821], [7.33, 2.354, 11.628], [8.824, 0.057, 5.885], [2.893, 5.025, 10.904], [0.7, 7.802, 11.298], [0.898, 8.279, 9.757], [1.202, 10.078, 5.978], [2.55, 5.073, 8.058], [4.798, 6.534, 8.202], [10.42, 6.39, 11.338], [4.06, 4.178, 10.234], [6.364, 1.635, 5.913], [6.658, 4.315, 10.206], [6.475, 1.238, 7.496], [7.921, 3.348, 10.504], [3.366, 1.736, 6.267], [7.773, 1.135, 8.479], [0.888, 9.844, 7.568], [2.57, 6.706, 13.276], [8.456, 7.984, 7.146], [6.737, 3.186, 5.668], [3.212, 5.416, 12.446], [7.49, 0.29, 9.887], [1.851, 8.677, 5.384], [4.461, 3.89, 19.708], [4.439, 2.599, 23.392], [2.932, 2.812, 19.09], [7.723, 3.632, 19.604], [1.082, 9.194, 19.622], [2.688, 1.45, 23.816], [0.31, 1.967, 19.186], [7.776, 4.96, 18.059], [2.686, 10.516, 22.288], [6.191, 10.514, 22.287], [9.944, 5.738, 16.368], [4.438, 3.852, 21.81], [4.426, 5.449, 18.368], [6.191, 9.142, 23.757], [9.689, 9.141, 23.768], [7.949, 9.104, 21.805], [2.682, 10.43, 20.158], [2.686, 6.703, 23.817], [6.155, 10.39, 20.158], [4.439, 1.127, 22.001], [9.686, 5.261, 22.293], [7.938, 6.379, 21.997], [6.189, 1.45, 23.815], [4.239, 9.431, 17.597], [7.738, 9.144, 19.622], [4.438, 7.849, 23.389], [2.558, 6.395, 18.691], [0.93, 9.103, 21.805], [7.941, 3.854, 21.808], [9.659, 10.001, 20.084], [5.905, 7.973, 19.489], [2.095, 3.784, 15.49], [0.937, 1.13, 22.0], [2.685, 5.262, 22.295], [4.437, 6.376, 22.002], [1.138, 3.582, 19.693], [6.256, 5.138, 20.179], [6.19, 3.891, 23.763], [5.103, 9.518, 14.659], [7.94, 1.13, 21.996], [0.594, 7.3, 18.984], [10.003, 1.324, 16.137], [0.937, 3.852, 21.813], [2.684, 9.142, 23.756], [6.188, 6.701, 23.815], [7.94, 2.597, 23.39], [6.188, 5.263, 22.292], [6.323, 6.391, 18.372], [4.439, 9.102, 21.805], [1.262, 6.196, 14.067], [2.929, 7.992, 19.716], [4.351, 8.191, 15.987], [8.256, 7.374, 18.755], [7.983, 10.131, 17.954], [8.372, 2.378, 18.261], [7.94, 7.849, 23.388], [1.155, 4.908, 18.1], [9.684, 3.889, 23.766], [9.66, 0.819, 17.993], [1.372, 5.504, 15.912], [0.935, 7.85, 23.389], [2.66, 5.084, 20.265], [9.685, 6.698, 23.817], [9.688, 10.511, 22.29], [9.688, 1.446, 23.818], [0.936, 6.378, 22.001], [4.406, 9.417, 19.601], [9.693, 4.723, 19.988], [5.956, 2.692, 19.347], [9.66, 5.99, 18.312], [2.688, 3.892, 23.768], [0.937, 2.596, 23.395], [8.45, 3.288, 15.756], [4.251, 3.306, 14.257], [2.644, 6.936, 16.736], [0.353, 9.756, 15.238], [6.246, 8.252, 10.127], [0.58, 3.068, 13.546], [6.148, 1.12, 17.212], [0.758, 9.957, 17.856], [5.835, 7.122, 16.575], [6.326, 0.068, 12.412], [6.107, 6.393, 13.27], [2.493, 1.53, 16.968]]}, "run_times": ["melt and quench of 2 cells with the learned potential PET-MAD, 64 runs (156 atoms): 1,839 to 5,260 s each on 4 vCPUs (AMD EPYC, Intel Xeon).", "r²SCAN relaxation, 122 runs (156 atoms): 89 to 1,435 s each on 16 vCPUs (AMD EPYC, Intel Xeon).", "HSE06 single point, 4 runs (156 atoms): 441 to 870 s each on 16 vCPUs (AMD EPYC, Intel Xeon)."]}